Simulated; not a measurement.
{"step": "SiCl2I* → SiCl2* + I*", "face": "ScSi(010)", "about": "Part of a network of reactions for the thermal atomic layer deposition of ScSi on itself. The slab was cut from the crystal at rev-vdW-DF2's lattice (a = 3.975, b = 9.870, c = 3.658 Å), and is 7.6 Å thick, with its lowest 50% of atoms held and Sc and Si outermost. In rev-vdW-DF2 it had the lowest surface energy of 26 endings of 9 low-index faces that aren't polar, each in its smallest cell, at chemical potentials midway between those of the film's equilibria with its two neighbouring solids. In rev-vdW-DF2's tests of this slab with Cl, CO and an adatom, a finer k-mesh than the energies' moved an energy of adsorption by up to 0.01 eV (0.6%), a wider cell (where the site was the same) by 0.007 eV (0.3%), and more held layers by 0.02 eV (1.1%), where the percentages are of those energies' mean size. Its low work function can bring the program's warning of density in the vacuum, but 7.5 Å more vacuum moved the energies of HN(CH₃)₂, CH₃ and Br by at most 0.001 eV (0.1% of their binding).", "method": "Plane-wave PAW DFT in our DFT code. rev-vdW-DF2 made the structures and vibrations, from starts that learned potentials proposed, and r²SCAN+rVV10, optB88-vdW and RPBE are single points on those structures. optB88-vdW is close kin to rev-vdW-DF2, so their agreement shows little, and RPBE has no dispersion, so it binds large fragments too weakly. A star marks what is adsorbed. Each fragment is alone in its cell on a clean face, where a film that grows is crowded and rough. Energies are electronic, with no zero-point energy unless they say so. The slab is Sc32Si32, with its lowest 32 atoms held, in a cell of 1.16 nm² by 25 Å, with a dipole correction. Its k-mesh is 2×2 shifted for structures and 3×3 for energies, which are extrapolated from a Gaussian smearing of 0.2 eV. Each energy had a search for lower electronic states. rev-vdW-DF2's also tested for a magnet, and the other methods have spin only where it found one. Wavenumbers are with the slab held still, so by the reduced mass the stretch of a bond to one of its atoms is too low, by up to about half where that atom is much the lighter. Reactants and products are each at their lowest found, and apart, from runs that aren't among those timed here. Atoms count as bonded within 1.22 times the sum of their covalent radii plus 0.1 Å, and hollows of different stacking aren't told apart.", "search": "The learned potential PET-MAD began 18 scans and 40 guesses with the bonds half made, and refined the lowest, which it also tried at 24 other places. Another learned potential climbed from 32 copies of the lowest tops. DFT tried 3 of the lowest paths, and a lower one may exist. Moves between sites and conformers are taken to be faster than the step. One calculator jumped between all these structures, which is the likely cause of any warning on its trajectory's energy.", "known_errors": ["Against 15 barriers of small molecules on Ru, Rh, Ir and NiAl, derived from measurements (three are those of functionals that match molecular beams, one of them RPBE), the mean absolute error was 0.41 eV (46% of the mean size) in rev-vdW-DF2, 0.50 (55%) in r²SCAN+rVV10, 0.35 (39%) in optB88-vdW and 0.16 (18%) in RPBE. On average rev-vdW-DF2 put the 7 from the gas 0.56 eV (77%) too low, the 5 splittings on the surface 0.29 eV (31%) too low and the 3 recombinations 0.28 eV (22%) too high. In rev-vdW-DF2, 29 differences between them of over 0.2 eV (0.87 on average) were 58% off, and 86% had the right sign. So rev-vdW-DF2 missed our pass mark (0.2 eV and 25%, with differences under 50% off and 85% right in sign). RPBE met it. Trends between faces are barely tested. No measured case had a halogen, a precursor or a large ligand, or was on Mo or a silicide.", "A random 162 steps were searched again on PET-MAD alone, about three times as hard and from another seed. In rev-vdW-DF2 its top was over 0.1 eV lower (about 14% of a typical barrier) in 24, and that much higher in 11. Only 10 of the lower ones were converged saddles that lead to the products, and those were at most 0.5 eV lower.", "As a test of the program alone, VASP made r²SCAN+rVV10 single points on the same structures for 1099 steps of smaller fragments without spin. Its barriers differed from our DFT code's by a mean 0.004 eV (0.6% of their mean size), and by at most 0.03."], "outcome": "The top is a saddle that was converged on DFT's forces, with a negative curvature along its mode. DFT relaxations from its two sides gave the structures before and after it. Those could stop at 0.05 eV/Å, so either may be a shelf and no true minimum.", "top_above_the_reactants_eV": {"rev-vdW-DF2": 0.11, "r²SCAN+rVV10": 0.14, "optB88-vdW": 0.08, "RPBE": 0.09, "range": "0.06 eV, 57% of their mean size (0.06 eV without RPBE)"}, "reaction_energy_eV": {"rev-vdW-DF2": -1.23, "r²SCAN+rVV10": -1.27, "optB88-vdW": -1.25, "RPBE": -1.13, "range": "0.14 eV, 11% of their mean size (0.04 eV without RPBE)", "signs": "agree"}, "rates": {"about": "By transition-state theory, at kT/h over the highest in free energy of the top and the two sides, with no tunnelling, diffusion or count of equivalent paths. Where two fragments meet, a constant is per site, and is to be multiplied by both coverages. The adsorbate's atoms vibrate harmonically on a rigid slab, with imaginary modes and those under 50 cm⁻¹ raised to that, which understates the entropy of what is loosely bound.", "°C": [200, 300, 400], "forward": {"rev-vdW-DF2_zero_point_change_to_the_top_eV": 0.0, "rev-vdW-DF2_prefactor_over_the_top_at_300_°C_per_s": "2.5e+12", "log10_rate_constant_per_s": {"rev-vdW-DF2": [11.3, 11.5, 11.6], "r²SCAN+rVV10": [11.0, 11.2, 11.4], "optB88-vdW": [11.6, 11.7, 11.8], "RPBE": [11.5, 11.6, 11.8], "range": [0.6, 0.5, 0.4], "range_without_RPBE": [0.6, 0.5, 0.4]}}, "backward": {"rev-vdW-DF2_zero_point_change_to_the_top_eV": 0.01, "rev-vdW-DF2_prefactor_over_the_top_at_300_°C_per_s": "3.1e+12", "log10_rate_constant_per_s": {"rev-vdW-DF2": [-1.8, 0.7, 2.4], "r²SCAN+rVV10": [-2.6, 0.1, 1.9], "optB88-vdW": [-1.8, 0.7, 2.5], "RPBE": [-0.6, 1.6, 3.3], "range": [2.0, 1.5, 1.4], "range_without_RPBE": [0.8, 0.6, 0.6]}}}, "in_rev-vdW-DF2": {"apart": {"SiCl2I*": "Cl to 1 Sc; Si to 1 Sc; I to 2 Sc", "SiCl2*": "Cl to 2 Sc (×2); Si to 4 Sc and 1 Si", "I*": "I to 2 Sc"}, "along_the_path": {"before": {"eV_against_the_top_on_the_structures_mesh": -0.08, "parting_Si2–I4_Å": 2.88, "bonded": "Cl to 1 Sc; Si to 1 Sc; I to 2 Sc"}, "top": {"eV_against_the_top_on_the_structures_mesh": 0.0, "parting_Si2–I4_Å": 3.38, "bonded": "Cl to 1 Sc; Si to 2 Sc; I to 2 Sc"}, "after": {"eV_against_the_top_on_the_structures_mesh": -1.3, "parting_Si2–I4_Å": 5.34, "bonded": "Cl to 1 Sc; Si to 3 Sc and 1 Si; Cl to 2 Sc; I to 2 Sc"}}, "at_the_top": {"bonds_to_the_slab_Å": {"Cl1–Sc(s)": [2.57], "Si2–Sc(s)": [2.69, 3.32], "I4–Sc(s)": [3.02, 3.02]}, "own_bonds_Å": {"Cl1–Si2": 2.24, "Si2–Cl3": 2.12}, "bader_charge_e": -1.22, "bader_charges_e": {"Cl1": -0.75, "Si2": 0.89, "Cl3": -0.73, "I4": -0.62}, "work_function_eV": {"clean": 2.93, "with_it": 4.15}, "d_band_centre_of_the_bonded_atoms_when_clean_eV": 1.38, "largest_move_of_a_slab_atom_Å": 0.16, "wavenumbers_cm-1": "36i 36 44 52 63 92 99 134 156 200 342 444", "structure_Å": "Cl1 0.00 0.00 2.63; Si2 -1.41 -1.72 2.34; Cl3 -2.43 -1.51 4.20; I4 1.42 -3.54 2.60; Sc(s) -0.26 0.46 0.11; Sc(s) -2.69 -2.21 0.03; Sc(s) 0.26 -4.83 0.14; Sc(s) 2.63 -2.28 0.13"}}, "notes": ["Past the top further bonds part, to give SiCl* + Cl* + I*, so the path doesn't end at the equation's products, and any backward rate follows only from detailed balance."], "run_times": ["a search for a fragment's poses with the learned potential PET-MAD (68 atoms): 510 s on 16 vCPUs (Intel Xeon).", "a search for a step's saddles with the learned potential PET-MAD (68 atoms): 1,042 s on 16 vCPUs (AMD EPYC).", "rev-vdW-DF2 search for a saddle and its ends in our DFT code, with the learned potential PET-MAD choosing the steps, 2 runs (68 atoms): 441 to 3,290 s each on 16 vCPUs (Intel Xeon).", "rev-vdW-DF2 relaxation of a slab in our DFT code (64 atoms): 66 s on 16 vCPUs (Intel Xeon).", "rev-vdW-DF2 single point on a slab in our DFT code, with a search for lower electronic states, 3 runs (64 to 68 atoms): 26 to 242 s each on 16 vCPUs (AMD EPYC, Intel Xeon).", "r²SCAN+rVV10 single point on a slab in our DFT code, with a search for lower electronic states, 2 runs (64 to 68 atoms): 99 to 522 s each on 16 vCPUs (AMD EPYC, Intel Xeon).", "optB88-vdW single point on a slab in our DFT code, with a search for lower electronic states, 2 runs (64 to 68 atoms): 34 to 52 s each on 16 vCPUs (AMD EPYC).", "RPBE single point on a slab in our DFT code, with a search for lower electronic states, 2 runs (64 to 68 atoms): 35 to 48 s each on 16 vCPUs (AMD EPYC, Intel Xeon).", "searches for saddles and their ends with a learned potential, and not DFT (68 atoms): 18 s on one shared H100.", "rev-vdW-DF2 force constants of an adsorbate by finite differences in our DFT code (68 atoms): 332 s on 16 vCPUs (AMD EPYC)."]}